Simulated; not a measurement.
{"formula": "Mg2RhZn3", "space_group": "R-3m", "property": "relaxed structure and formation energy", "method": {"name": "r²SCAN", "program": "dft", "known_error": "On alloys and other crystals with few anions or none in our tests, it missed measured formation enthalpies by 0.05 eV per atom and volumes by 1.5% on average. Its competing phases and elements may have used one too. Put on one zero, their energies agreed within 0.13 meV per atom in nine of ten, but about one magnetic run in fifty ended in another state."}, "notes": ["A learned potential took the relaxation's first steps, and DFT finished it. No distortion of lower symmetry was looked for, except any that an order of spins or orbitals brings, so the crystal may be unstable against one.", "The hull is built from a list of measured and predicted phases of these elements, in the same method. Most of those were relaxed by a learned potential and then loosely by DFT, which in a few left the potential's cell as it was.", "In our tests the cohesive energies of 22 transition metals missed by 0.4 eV per atom on average, and a compound carries its elements' errors in proportion.", "The states at the Fermi level are averaged over about 0.1 eV.", "The formation energy is relative to hcp Mg, fcc Rh and hcp Zn.", "Our list of phases has no other structure of this formula, so none was compared."], "values": {"formation_energy_eV_per_atom": -0.399, "energy_above_hull_meV_per_atom": 0, "cohesive_energy_eV_per_atom": 2.61, "band_gap_eV": 0.0, "states_at_fermi_level_per_eV_per_atom": 0.38, "unenhanced_sommerfeld_coefficient_mJ_per_K2_per_mol_of_atoms": 0.9, "density_g_per_cm3": 6.15, "volume_Å3_per_atom": 15.64, "magnetic_order": "none", "dimensions_of_bonding": 3, "is_polar": false, "nearest_neighbours_Å": {"Zn–Zn": 2.52, "Rh–Zn": 2.58, "Mg–Rh": 2.95}, "neighbours": {"Mg": "3 Rh at 2.95 Å, 9 Zn (3 at 2.97 and 6 at 3.03 Å) and 4 Mg (3 at 3.05 and 1 at 3.35 Å)", "Rh": "6 Zn at 2.58 Å and 6 Mg at 2.95 Å [icosahedron]", "Zn": "4 Zn at 2.52 Å, 2 Rh at 2.58 Å and 6 Mg (2 at 2.97 and 4 at 3.03 Å) [icosahedron]"}, "lowest_mixture_of_other_formulas": [{"formula": "MgRhZn2", "space_group": "I4/mmm", "share_of_atoms": 0.444, "formation_energy_eV_per_atom": -0.403, "structure_is_from": "Alexandria"}, {"formula": "MgZn2", "space_group": "P6_3/mmc", "share_of_atoms": 0.333, "formation_energy_eV_per_atom": -0.165, "structure_is_from": "the Materials Project"}, {"formula": "Mg2RhZn", "space_group": "Cmcm", "share_of_atoms": 0.222, "formation_energy_eV_per_atom": -0.423, "structure_is_from": "OQMD"}], "energy_above_that_mixture_meV_per_atom": -71}, "structure": {"cell": {"a": 5.043, "c": 12.78}, "sites": [["Mg", "6c", 0, 0, 0.3688], ["Rh", "3a", 0, 0, 0], ["Zn", "9d", 0.5, 0, 0.5]], "relaxed_in": "r²SCAN", "before_relaxation": {"source": "a calculated one from the Alexandria database", "space_group": "R-3m", "cell": {"a": 5.105, "c": 12.903}, "sites": [["Mg", "6c", 0, 0, 0.3693], ["Rh", "3a", 0, 0, 0], ["Zn", "9d", 0.5, 0, 0.5]]}}, "notes_on_the_results": {"notes": ["The relaxed crystal is itself among the listed phases, one from Alexandria.", "No lower state came from starting with parallel or opposed spins."]}, "run_times": {"relaxation_and_ground_state": ["The learned potential PET-MAD, first guess at the structure, which DFT may not use (6 atoms): 10 s on 4 vCPUs (Intel Xeon).", "r²SCAN single point, 10 runs: from 7 s (6 atoms, 98 k-points, spin-polarised) to 16 s (12 atoms, 196 k-points, spin-polarised, light settings) on 4 vCPUs (AMD EPYC), summing to 97 s.", "r²SCAN single point, 2 runs (12 atoms, spin-polarised, light settings): 9 s (216 k-points) and 10 s (256 k-points) on 16 vCPUs (AMD EPYC).", "r²SCAN relaxation (6 atoms, 432 k-points, 4 steps): 14 s on 4 vCPUs (AMD EPYC).", "r²SCAN single point with band energies (6 atoms, 8×8×8 k-mesh, bands at 247 k-points): 12 s on 4 vCPUs (AMD EPYC).", "Together these used 14 vCPU-minutes."]}}